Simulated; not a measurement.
{"formula": "PaOTeI", "space_group": "R3m", "property": "band gap", "method": {"name": "HSE06, without phonons or spin–orbit coupling, but for the values that name the coupling", "program": "dft", "known_error": "In our three tests on gaps that end in an empty f level, HSE06 without spin–orbit coupling lay 0 to 1.1 eV above the measured optical gap."}, "notes": ["The change that spin–orbit coupling makes to the gap is from HSE06 made self-consistent with it.", "The remaining notes are on the crystal's structure and ground state.", "Few compounds of Pa have been made, so a missing competing phase is likelier than usual.", "The ground state's two gaps alone don't show whether spin–orbit coupling has inverted the bands."], "caution": "Some of these results are doubtful; see the notes after them.", "structure": {"cell": {"a": 3.914, "c": 23.597}, "sites": [["Pa", "3a", 0, 0, 0], ["O", "3a", 0, 0, 0.3273], ["Te", "3a", 0, 0, 0.7566], ["I", "3a", 0, 0, 0.5642]], "relaxed_in": "r²SCAN+rVV10", "starting_structure": "a calculated one from the Alexandria database"}, "values": {"band_gap_eV": 0.77, "gap_type": "direct", "valence_top_at": "Γ", "conduction_bottom_at": "Γ", "least_direct_gap_eV": 0.77, "band_gap_with_spin_orbit_eV": 0.56, "gap_type_with_spin_orbit": "indirect", "least_direct_gap_with_spin_orbit_eV": 0.61}, "ground_state": {"method": "r²SCAN+rVV10", "program": "dft", "energy_above_hull_meV_per_atom": 11, "band_gap_eV": 0.39, "band_gap_with_spin_orbit_eV": 0.21, "magnetic_order": "none"}, "notes_on_the_results": {"notes": ["In so narrow a gap the coupling may have inverted the bands, which this calculation doesn't check."]}, "run_times": {"this_property": ["HSE06 single point with band energies (4 atoms, 196 k-points, bands at 4 k-points): 67 s on 16 vCPUs (Intel Xeon).", "HSE06 single point (4 atoms, 196 k-points): 74 s on 16 vCPUs (Intel Xeon).", "HSE06+SOC single point with band energies, 2 runs (4 atoms, 196 k-points): 4.5 min (bands at 1 k-point) and 6.8 min (bands at 3 k-points) on 16 vCPUs (Intel Xeon).", "Together these used 3.7 vCPU-hours."]}}